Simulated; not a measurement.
{"property": "how strain changes a hop's barrier", "host": "monoclinic HfO2", "formula": "HfO2", "defect": "an interstitial Na", "symbol": "Na_i", "method": "Plane-wave PAW DFT, in a supercell of 144 sites with one k-point away from Γ, Gaussian smearing of 0.01 eV and no symmetry, at 0 K and without vibrations, dispersion or spin–orbit coupling. The starts are the lowest form and the highest saddle of the lowest path for long-range travel that a search with elastic bands had found in r²SCAN, without strain and with an older build. r²SCAN relaxed the atoms to 0.005 eV/Å without strain, and to 0.01 at each strain of the series. The saddle, to twice those forces, came from a minimum-mode search that tested its curvature and order once but not its ends, and was mostly followed by relaxations across that mode and our own Newton steps along it. HSE06 and PBEsol each moved the atoms again, without strain. Each method has its own lattice and elastic constants, and its cutoff's middle is 570 eV in r²SCAN, 510 eV in HSE06 and 510 eV in PBEsol. Each relaxed cell was searched for lower electronic states. A strained one starts from the unstrained structure and magnetic order, so another form may come lower under strain. Dipoles come from the stress less the perfect supercell's, averaged over the defect's own symmetry. Charged formation energies have Kumagai and Oba's correction, with r²SCAN's static permittivity and its slope in the strain. Their dipoles take the band edge's own slope, in place of the program's estimated offset. A barrier is a plain difference of energies.", "known_error": "This kind missed its check against measurements. The main methods missed five measured migration volumes, all small, by 93% of their mean size on average. Only one was in a host with a gap, germanium, where r²SCAN has the right sign but over twice the size. No saddle's anisotropy was checked. A migration volume can depend on the supercell's size, mostly in oxides and Ge. In r²SCAN a larger supercell changed 13 of 77 migration volumes by over 10% and 0.5 Å³, with a median of 19% among those. Ten of them were among the 32 in oxides, and two among the five in Ge.", "definitions": "Strain and stress are positive in tension. The conventional cell's a lies along x and its b in the plane of x and y, and tensors are listed as xx, yy, zz, yz, xz and xy. The elastic dipole is minus the formation energy's slope in the strain, with the atoms' chemical potentials fixed. The relaxation volume is that energy's slope in the pressure, where 1 Å³ is 6.24 meV/GPa. It's the crystal's change of volume at a fixed number of sites. An atom's listed neighbours are only its nearest, and may leave out bonds that are over about a tenth longer. A charged defect's values depend on where its electrons go, and have the Fermi level tied to the valence band's top unless they name the conduction band. Where a strain splits either edge, dipoles and slopes take its mean. The barrier is the saddle's energy over the lowest form's, which needn't lie beside it, and leaves out the defect's formation. The migration dipole is the saddle's less the mean over the lowest form's orientations, and a positive migration volume means that pressure raises the barrier. Under biaxial strain the crystal is a film on the named plane with a free face, and under uniaxial stress a bar along the named direction with free sides, both by linear elasticity.", "notes": ["Another saddle on the path lay within 0.15 eV of this one, and could become the highest under strain.", "This charge needn't be the stable one at a given Fermi level.", "The series changes the barrier by more than the margin at which the search met another path's top. No such rival was strained, so at the larger strains this needn't be the barrier to travel.", "Without strain, one such path runs only within one plane, or any equivalent one, and the search found none as low that spreads further."], "host_crystal": {"space_group": "P2_1/c", "a_b_c_Å": {"r²SCAN": [5.113, 5.182, 5.295], "HSE06": [5.127, 5.174, 5.302], "PBEsol": [5.096, 5.177, 5.271]}, "β_in_r²SCAN_degrees": 99.5, "volume_per_atom_Å3": {"r²SCAN": 11.53, "HSE06": 11.56, "PBEsol": 11.43}, "bulk_modulus_GPa": {"r²SCAN": 195, "HSE06": 209, "PBEsol": 185}, "elastic_constants_in_r²SCAN_GPa": {"C11": 346, "C12": 180, "C13": 97, "C15": 48, "C22": 431, "C23": 173, "C25": -9, "C33": 280, "C35": 8, "C44": 96, "C46": -11, "C55": 100, "C66": 142}, "band_gap_eV": {"r²SCAN": 4.59, "HSE06": 5.72, "PBEsol": 3.97}, "gap_under_pressure_meV_per_GPa": {"r²SCAN": 5.4, "HSE06": 0.4, "PBEsol": 9.3}}, "lowest_form": {"charge": 1, "net_spin_μB": 0, "structure_in_r²SCAN": {"point_group_within_0.1_Å": "1", "in_words": "One Na lies between the sites, with 5 O at 2.04 to 2.23 Å, 1 Hf at 2.44 Å, 1 Hf at 2.68 Å and 2 Hf at 2.86 to 2.90 Å.", "nearest_atoms_Å": ["Na 0.00 0.00 0.00", "O -1.09 -1.61 0.61", "O -0.55 1.16 1.59", "O 1.82 -1.05 -0.46", "O 0.02 1.91 -1.12", "O -0.52 -0.66 -2.07", "Hf 1.31 0.46 -2.01", "Hf -2.33 -0.03 1.34", "Hf 0.74 2.64 0.81", "Hf 0.72 -2.69 0.82"]}, "Bader_charges_and_volumes_in_r²SCAN": "Na +0.82 e and 6.0 Å³; the perfect host's Hf +2.73 e and 9.8 Å³; the perfect host's O -1.36 e and 12.4 Å³", "elastic_dipole_eV": {"r²SCAN": [6.0, 11.7, 10.0, -0.3, -4.6, 2.2], "HSE06": [6.4, 11.9, 10.4, -0.5, -4.6, 2.1], "PBEsol": [5.5, 11.3, 9.5, -0.1, -4.4, 2.2]}, "relaxation_volume_Å3": {"r²SCAN": 7.8, "HSE06": 7.5, "PBEsol": 7.9}, "relaxation_volume_with_the_Fermi_level_at_the_conduction_band_Å3": {"r²SCAN": 8.7, "HSE06": 7.6, "PBEsol": 9.4}}, "saddle": {"charge": 1, "net_spin_μB": 0, "structure_in_r²SCAN": {"point_group_within_0.1_Å": "1", "in_words": "One Na lies between the sites, with 3 O at 2.06 to 2.09 Å, 2 O at 2.27 to 2.37 Å, 1 Hf at 2.50 Å, 1 O at 2.54 Å and 2 Hf at 2.79 to 2.90 Å. One Hf lies between the sites, with 5 O at 1.94 to 2.18 Å. A site of Hf, which in the perfect crystal has 7 neighbours at a mean 2.15 Å, is empty, with 7 O at 2.02 to 2.51 Å from its middle. The host's other largest moves are O by 0.55 Å, O by 0.38 Å and O by 0.32 Å.", "nearest_atoms_Å": ["Na -0.18 -1.61 -0.77", "Hf -0.24 0.80 0.84", "O -0.68 2.68 0.56", "O -1.58 -0.20 -0.22", "O -0.32 1.39 -1.85", "O 1.03 -0.74 1.29", "O -0.84 -2.94 0.69", "O 1.70 -0.91 -1.39", "O -1.00 1.28 2.76", "O 1.50 1.85 1.63", "O -0.81 -1.16 -2.90", "O 2.17 1.99 -1.13", "O -0.27 -3.67 -1.94", "Hf 1.03 -2.28 -2.85", "Hf -2.67 -1.87 0.45"]}, "Bader_charges_and_volumes_in_r²SCAN": "Na +0.83 e and 6.2 Å³; Hf +2.67 e and 10.6 Å³", "elastic_dipole_eV": {"r²SCAN": [12.2, 23.6, 8.9, 3.9, 0.1, -2.9], "HSE06": [12.1, 23.9, 9.0, 4.1, 0.0, -3.2], "PBEsol": [12.1, 22.3, 8.9, 4.0, 0.2, -2.8]}, "relaxation_volume_Å3": {"r²SCAN": 9.2, "HSE06": 9.3, "PBEsol": 9.6}, "relaxation_volume_with_the_Fermi_level_at_the_conduction_band_Å3": {"r²SCAN": 10.1, "HSE06": 9.4, "PBEsol": 11.1}}, "hop": {"largest_moves_between_its_ends": "Hf by (-0.8, -0.2, 1.2) Å", "barrier_eV": {"r²SCAN": 2.69, "HSE06": 2.72, "PBEsol": 2.55}, "migration_dipole_eV": {"r²SCAN": [6.2, 11.9, -1.1, 3.9, 4.8, -2.9], "HSE06": [5.8, 11.9, -1.4, 4.1, 4.6, -3.2], "PBEsol": [6.6, 11.0, -0.6, 4.0, 4.6, -2.8]}, "migration_volume_Å3": {"r²SCAN": 1.4, "HSE06": 1.8, "PBEsol": 1.7}, "slopes_of_the_barrier": {"meV_per_%_of_biaxial_strain": {"(0 0 1)": {"r²SCAN": -176, "HSE06": -174, "PBEsol": -169}}, "meV_per_%_of_strain_under_uniaxial_stress": {"[1 0 0]": {"r²SCAN": 8, "HSE06": 8, "PBEsol": 0}}}, "classical_rates_with_an_assumed_prefactor_of_1e13_per_s": {"at_400_°C": {"log10_of_hops_per_s": {"r²SCAN": -7.1, "HSE06": -7.3, "PBEsol": -6.1}, "factor_at_1_GPa_of_pressure": {"r²SCAN": 0.86, "HSE06": 0.83, "PBEsol": 0.83}, "range_of_the_methods_in_decades": 1.2}, "at_1000_°C": {"log10_of_hops_per_s": {"r²SCAN": 2.4, "HSE06": 2.3, "PBEsol": 2.9}, "factor_at_1_GPa_of_pressure": {"r²SCAN": 0.92, "HSE06": 0.9, "PBEsol": 0.91}, "range_of_the_methods_in_decades": 0.6}}}, "agreement_of_the_methods": "Each of the defect's volumes and slopes has 3 methods. Of the 7 that aren't close to zero, they differ on the sign of 1 (the uniaxial slope for the barrier on [1 0 0]), and their range is a median 15% of the largest size.", "series_in_r²SCAN": {"hydrostatic_pressure": {"volume_change_%": [-1.5, 0.0, 1.5], "pressure_GPa": [2.81, 0.0, -3.03], "lowest_form": {"mean_distance_from_Na_to_its_5_nearest_O_Å": [2.121, 2.134, 2.149]}, "saddle": {"mean_distance_from_Na_to_its_4_nearest_O_Å": [2.107, 2.128, 2.148]}, "barrier_eV": [2.723, 2.688, 2.667]}, "biaxial_strain_on_(0 0 1)": {"strain_%": [-2.0, -1.0, 0.0, 1.0, 2.0], "stress_GPa": [-8.93, -4.41, 0.0, 4.25, 8.31], "volume_change_per_unit_strain": 1.05, "lowest_form": {"mean_distance_from_Na_to_its_5_nearest_O_Å": [2.118, 2.124, 2.134, 2.144, 2.157]}, "saddle": {"mean_distance_from_Na_to_its_4_nearest_O_Å": [2.124, 2.126, 2.128, 2.129, 2.13]}, "barrier_eV": [3.023, 2.86, 2.688, 2.507, 2.316]}, "uniaxial_stress_along_[1 0 0]": {"strain_%": [-1.0, 0.0, 1.0], "stress_GPa": [-2.36, 0.0, 2.48], "volume_change_per_unit_strain": 0.52, "lowest_form": {"mean_distance_from_Na_to_its_5_nearest_O_Å": [2.128, 2.134, 2.14]}, "saddle": {"mean_distance_from_Na_to_its_4_nearest_O_Å": [2.117, 2.128, 2.138]}, "barrier_eV": [2.679, 2.688, 2.694]}}, "run_times": ["r²SCAN relaxation and search for lower states of the perfect supercell, in the DFT code (144 atoms): 178 s on 16 vCPUs (AMD EPYC).", "r²SCAN relaxation and search for lower states, in the DFT code (145 atoms): 137 s on 16 vCPUs (AMD EPYC).", "r²SCAN relaxations and searches for lower states under strain of the perfect supercell, in the DFT code, 3 runs (144 atoms): 237 to 475 s each on 16 vCPUs (AMD EPYC).", "r²SCAN relaxations and searches for lower states under strain, in the DFT code (145 atoms): 1,486 s on 16 vCPUs (AMD EPYC).", "r²SCAN saddle search and search for lower states, in the DFT code (145 atoms): 459 s on 16 vCPUs (AMD EPYC).", "r²SCAN saddle searches and searches for lower states under strain, in the DFT code (145 atoms): 1,108 s on 16 vCPUs (AMD EPYC).", "HSE06 relaxation and search for lower states of the perfect supercell, in the DFT code (144 atoms): 42 s on one H200.", "HSE06 relaxation and search for lower states, in the DFT code (145 atoms): 42 s on one H200.", "HSE06 saddle search and search for lower states, in the DFT code (145 atoms): 48 s on one H200.", "PBEsol relaxation and search for lower states of the perfect supercell, in the DFT code (144 atoms): 105 s on 8 vCPUs (AMD EPYC).", "PBEsol relaxation and search for lower states, in the DFT code (145 atoms): 133 s on 8 vCPUs (AMD EPYC).", "PBEsol saddle search and search for lower states, in the DFT code (145 atoms): 245 s on 8 vCPUs (AMD EPYC)."]}